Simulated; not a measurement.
{"material": "monolayer MoTe₂ on Ti₂CCl₂", "family": "contacts to monolayer semiconductors", "design": {"channel": "MoTe2", "contact": "Ti2CCl2", "face": null}, "system": "monolayer MoTe₂ on Ti₂CCl₂", "channel": "MoTe₂", "contact": "Ti₂CCl₂", "contact_structure": "chlorine-ended MXene", "contact_face": "(0001)", "method": "One unstrained sheet on a slab of the contact, relaxed in r²SCAN+rVV10 by our DFT code, with 0.1 eV of Gaussian smearing, from a structure that the learned potential PET-MAD had chosen and relaxed. The free sheet's HSE06 band edges, with spin–orbit shifts from r²SCAN in VASP, are placed by the electrostatic potential at the sheet's innermost atoms. The values are the cells' weighted mean.", "check_against_measurements": {"summary": "Against published spectra of 18 monolayers on clean conductors (such as those of Bruix et al.), hole barriers were 0.20 eV off (root mean square, and 0.64 at worst), and the change from one channel to another 0.13 eV off, while three monolayer transistors' electron barriers (Xing et al. and Liu et al.) were 0.16 to 0.63 eV under the calculated ones. The change from one contact to another is much less sure: in those spectra it was 0.23 eV off, no better than predicting no change (0.20), and in devices, mostly of thicker flakes that were calculated as one sheet, it was 0.34 eV off against 0.42, a gain that rests on one laboratory's series, with only 5 of 14 large calculated changes measured at half their size or more. One more measured contact gave no result, as its relaxation didn't settle. A later comparison, with one spectrum each of MoSSe, WSSe, PtTe₂, phosphorene, arsenene and PbI₂ (such as that of Sakano et al.), was worse: their hole barriers were 0.38 eV off (0.73 for phosphorene), and a change of channel 0.41 eV, against 0.73 for predicting none. Beyond those, only the dichalcogenides of Mo and W, PtSe₂, InSe and GaSe were compared. The other properties, the metallic compounds and most of the other contacts weren't.", "properties": {"electron barrier": {"bar": "missed, with an error of 0.23 eV in a change of contact in spectra, against 0.20 for predicting no change, though it met the bar in devices and, over all the spectra, for a change of channel", "least_change_taken_as_resolved": "0.45 eV"}, "hole barrier": {"bar": "missed, with an error of 0.23 eV in a change of contact in spectra, against 0.20 for predicting no change, though it met the bar in devices and, over all the spectra, for a change of channel", "least_change_taken_as_resolved": "0.45 eV"}}, "failed": {"a barrier's change between two contacts, against spectra": "an error in a change of 0.23 eV, against a bar of 0.40 and 0.20 for predicting no change, though it beat that against devices"}}, "limits": "This is an ideal, clean and static contact to an undoped sheet, unlike a metal that is evaporated straight onto one. The free sheet's edges are moved rigidly, which leaves out the contact's screening of the gap and the mixing of their states. Barriers read from transistors can be far lower. Only pure Fe, Co and Ni have spin, and no charge density wave is looked for, though a contact's free top layer can relax into one. The sheet can shift one thin slab's work function by up to about 0.3 eV.", "definitions": "The electron barrier is the sheet's conduction edge less the Fermi level, and the hole barrier the Fermi level less its valence edge. The spacing is between the two facing planes of atoms. The work of separation parts the two without letting either relax.", "free_sheet": {"structure": "2H", "lattice_A": [3.539, 3.539], "ionisation_energy_eV": 5.079, "electron_affinity_eV": 3.703}, "values": {"electron_barrier_eV": 0.845, "hole_barrier_eV": 0.531, "work_function_of_slab_underside_eV": 4.477, "vacuum_level_change_on_adding_sheet_eV": 0.075, "rigid_work_of_separation_J_per_m2": 0.272, "spacing_between_outer_planes_A": 3.621}, "cells": [{"contact_thickness": "2 layers", "contact_strains": [-0.0292, -0.0292], "area_A2": 75.92, "weight": 1, "values": {"electron_barrier_eV": 0.845, "hole_barrier_eV": 0.531, "work_function_of_slab_underside_eV": 4.477, "vacuum_level_change_on_adding_sheet_eV": 0.075, "rigid_work_of_separation_J_per_m2": 0.272, "spacing_between_outer_planes_A": 3.621}, "largest_force_eV_per_A": 0.006, "structure_from_learned_potential": {"cell_A": [[-1.769, 9.194, 0.0], [-7.078, -6.129, 0.0], [0.0, 0.0, 35.752]], "symbols": ["Mo", "Te", "Te", "Mo", "Te", "Te", "Mo", "Te", "Te", "Mo", "Te", "Te", "Mo", "Te", "Te", "Mo", "Te", "Te", "Mo", "Te", "Te", "Cl", "Cl", "Cl", "Cl", "Cl", "Cl", "Cl", "Cl", "Cl", "Ti", "Ti", "Ti", "Ti", "Ti", "Ti", "Ti", "Ti", "Ti", "C", "C", "C", "C", "C", "C", "C", "C", "C", "Ti", "Ti", "Ti", "Ti", "Ti", "Ti", "Ti", "Ti", "Ti", "Cl", "Cl", "Cl", "Cl", "Cl", "Cl", "Cl", "Cl", "Cl", "Cl", "Cl", "Cl", "Cl", "Cl", "Cl", "Cl", "Cl", "Cl", "Ti", "Ti", "Ti", "Ti", "Ti", "Ti", "Ti", "Ti", "Ti", "C", "C", "C", "C", "C", "C", "C", "C", "C", "Ti", "Ti", "Ti", "Ti", "Ti", "Ti", "Ti", "Ti", "Ti", "Cl", "Cl", "Cl", "Cl", "Cl", "Cl", "Cl", "Cl", "Cl"], "positions_A": [[-11.208, -1.013, 26.958], [-11.207, 1.03, 28.75], [-11.207, 1.031, 25.163], [-12.98, 2.054, 26.958], [-12.976, 4.094, 28.752], [-12.982, 4.097, 25.158], [-9.439, 2.055, 26.958], [-9.439, 4.095, 28.75], [-9.441, 4.099, 25.157], [-11.21, 5.119, 26.957], [-11.206, 7.159, 28.75], [-11.203, 7.162, 25.157], [-5.901, 2.053, 26.961], [-5.899, 4.095, 28.752], [-5.898, 4.091, 25.158], [-7.671, 5.116, 26.957], [-7.669, 7.158, 28.751], [-7.669, 7.156, 25.157], [-9.438, 8.183, 26.957], [-9.439, 10.223, 28.752], [-9.435, 10.228, 25.158], [-1.186, 6.123, 21.523], [-3.549, 4.086, 21.523], [-0.592, 3.064, 21.524], [-5.901, 2.042, 21.524], [-2.945, 1.02, 21.522], [0.0, -0.008, 21.523], [-5.306, -1.017, 21.522], [-4.131, 7.15, 21.502], [-6.494, 5.113, 21.523], [-2.358, 7.491, 19.822], [-4.722, 5.448, 19.821], [-1.773, 4.427, 19.827], [-7.079, 3.406, 19.827], [-4.131, 2.384, 19.827], [-1.179, 1.362, 19.827], [-6.49, 0.342, 19.827], [-3.54, -0.677, 19.821], [-5.9, -2.721, 19.827], [-2.95, 5.788, 18.693], [-5.309, 3.745, 18.694], [-2.359, 2.724, 18.697], [-7.667, 1.704, 18.694], [-4.72, 0.683, 18.694], [-1.768, -0.34, 18.693], [-7.079, -1.36, 18.697], [-4.13, -2.382, 18.693], [-6.487, -4.425, 18.697], [-1.18, 6.132, 17.558], [-3.54, 4.087, 17.558], [-0.591, 3.068, 17.56], [-5.899, 2.046, 17.559], [-2.949, 1.025, 17.558], [0.0, 0.004, 17.558], [-5.311, -1.018, 17.558], [-4.129, 7.154, 17.556], [-6.489, 5.111, 17.558], [-2.359, 7.491, 15.87], [-4.718, 5.448, 15.87], [-1.769, 4.427, 15.87], [-7.078, 3.405, 15.87], [-4.129, 2.384, 15.87], [-1.18, 1.362, 15.87], [-6.488, 0.34, 15.87], [-3.539, -0.681, 15.87], [-5.898, -2.724, 15.87], [-1.18, 6.129, 12.654], [-3.539, 4.086, 12.654], [-0.59, 3.065, 12.654], [-5.898, 2.043, 12.654], [-2.949, 1.022, 12.654], [0.0, 0.0, 12.654], [-5.308, -1.022, 12.654], [-4.129, 7.151, 12.654], [-6.488, 5.108, 12.654], [-2.359, 7.491, 10.962], [-4.718, 5.448, 10.962], [-1.769, 4.427, 10.962], [-7.078, 3.405, 10.962], [-4.129, 2.384, 10.962], [-1.18, 1.362, 10.962], [-6.488, 0.34, 10.962], [-3.539, -0.681, 10.962], [-5.898, -2.724, 10.962], [-2.949, 5.789, 9.827], [-5.308, 3.746, 9.827], [-2.359, 2.724, 9.827], [-7.667, 1.703, 9.827], [-4.718, 0.681, 9.827], [-1.769, -0.34, 9.827], [-7.078, -1.362, 9.827], [-4.129, -2.384, 9.827], [-6.488, -4.427, 9.827], [-1.18, 6.129, 8.691], [-3.539, 4.086, 8.691], [-0.59, 3.065, 8.691], [-5.898, 2.043, 8.691], [-2.949, 1.022, 8.691], [0.0, 0.0, 8.691], [-5.308, -1.022, 8.691], [-4.129, 7.151, 8.691], [-6.488, 5.108, 8.691], [-2.359, 7.491, 7.0], [-4.718, 5.448, 7.0], [-1.769, 4.427, 7.0], [-7.078, 3.405, 7.0], [-4.129, 2.384, 7.0], [-1.18, 1.362, 7.0], [-6.488, 0.34, 7.0], [-3.539, -0.681, 7.0], [-5.898, -2.724, 7.0]]}, "structure_after_dft": {"cell_A": [[-1.769, 9.194, 0.0], [-7.078, -6.129, 0.0], [0.0, 0.0, 35.752]], "symbols": ["Mo", "Te", "Te", "Mo", "Te", "Te", "Mo", "Te", "Te", "Mo", "Te", "Te", "Mo", "Te", "Te", "Mo", "Te", "Te", "Mo", "Te", "Te", "Cl", "Cl", "Cl", "Cl", "Cl", "Cl", "Cl", "Cl", "Cl", "Ti", "Ti", "Ti", "Ti", "Ti", "Ti", "Ti", "Ti", "Ti", "C", "C", "C", "C", "C", "C", "C", "C", "C", "Ti", "Ti", "Ti", "Ti", "Ti", "Ti", "Ti", "Ti", "Ti", "Cl", "Cl", "Cl", "Cl", "Cl", "Cl", "Cl", "Cl", "Cl", "Cl", "Cl", "Cl", "Cl", "Cl", "Cl", "Cl", "Cl", "Cl", "Ti", "Ti", "Ti", "Ti", "Ti", "Ti", "Ti", "Ti", "Ti", "C", "C", "C", "C", "C", "C", "C", "C", "C", "Ti", "Ti", "Ti", "Ti", "Ti", "Ti", "Ti", "Ti", "Ti", "Cl", "Cl", "Cl", "Cl", "Cl", "Cl", "Cl", "Cl", "Cl"], "positions_A": [[-11.206, -1.015, 26.868], [-11.207, 1.032, 28.661], [-11.207, 1.032, 25.082], [-12.98, 2.054, 26.868], [-12.976, 4.096, 28.663], [-12.982, 4.096, 25.072], [-9.436, 2.056, 26.868], [-9.439, 4.098, 28.661], [-9.441, 4.099, 25.07], [-11.209, 5.118, 26.866], [-11.205, 7.161, 28.661], [-11.203, 7.162, 25.07], [-5.899, 2.053, 26.871], [-5.899, 4.097, 28.663], [-5.896, 4.092, 25.072], [-7.668, 5.116, 26.866], [-7.67, 7.16, 28.661], [-7.67, 7.157, 25.07], [-9.437, 8.184, 26.866], [-9.438, 10.226, 28.663], [-9.435, 10.231, 25.072], [-1.183, 6.123, 21.452], [-3.546, 4.087, 21.451], [-0.59, 3.065, 21.459], [-5.898, 2.043, 21.461], [-2.942, 1.021, 21.452], [0.003, -0.006, 21.452], [-5.304, -1.016, 21.451], [-4.128, 7.151, 21.433], [-6.491, 5.114, 21.451], [-2.358, 7.49, 19.748], [-4.72, 5.448, 19.747], [-1.77, 4.426, 19.752], [-7.077, 3.405, 19.753], [-4.129, 2.383, 19.753], [-1.178, 1.362, 19.752], [-6.488, 0.341, 19.753], [-3.538, -0.68, 19.748], [-5.898, -2.722, 19.752], [-2.949, 5.788, 18.642], [-5.309, 3.745, 18.644], [-2.359, 2.723, 18.645], [-7.666, 1.703, 18.644], [-4.719, 0.682, 18.644], [-1.768, -0.34, 18.642], [-7.078, -1.361, 18.645], [-4.13, -2.383, 18.642], [-6.487, -4.426, 18.645], [-1.179, 6.129, 17.537], [-3.539, 4.085, 17.537], [-0.59, 3.065, 17.538], [-5.898, 2.043, 17.538], [-2.949, 1.022, 17.537], [0.001, 0.001, 17.537], [-5.309, -1.021, 17.537], [-4.128, 7.151, 17.535], [-6.488, 5.108, 17.537], [-2.359, 7.491, 15.838], [-4.718, 5.448, 15.838], [-1.769, 4.427, 15.838], [-7.078, 3.405, 15.838], [-4.129, 2.384, 15.838], [-1.18, 1.362, 15.838], [-6.488, 0.34, 15.838], [-3.539, -0.681, 15.838], [-5.898, -2.724, 15.838], [-1.18, 6.129, 12.724], [-3.539, 4.086, 12.724], [-0.59, 3.065, 12.724], [-5.898, 2.043, 12.724], [-2.949, 1.022, 12.724], [0.0, 0.0, 12.724], [-5.308, -1.022, 12.724], [-4.129, 7.151, 12.724], [-6.488, 5.108, 12.724], [-2.359, 7.491, 11.025], [-4.718, 5.448, 11.025], [-1.769, 4.427, 11.025], [-7.078, 3.405, 11.025], [-4.129, 2.384, 11.025], [-1.18, 1.362, 11.025], [-6.488, 0.34, 11.025], [-3.539, -0.681, 11.025], [-5.898, -2.724, 11.025], [-2.949, 5.789, 9.918], [-5.308, 3.746, 9.918], [-2.359, 2.724, 9.918], [-7.667, 1.703, 9.918], [-4.718, 0.681, 9.918], [-1.769, -0.34, 9.918], [-7.078, -1.362, 9.918], [-4.129, -2.384, 9.918], [-6.488, -4.427, 9.918], [-1.18, 6.129, 8.812], [-3.539, 4.086, 8.812], [-0.59, 3.065, 8.812], [-5.898, 2.043, 8.812], [-2.949, 1.022, 8.812], [0.0, 0.0, 8.812], [-5.308, -1.022, 8.812], [-4.129, 7.151, 8.812], [-6.488, 5.108, 8.812], [-2.359, 7.491, 7.111], [-4.718, 5.448, 7.111], [-1.769, 4.427, 7.111], [-7.078, 3.405, 7.111], [-4.129, 2.384, 7.111], [-1.18, 1.362, 7.111], [-6.488, 0.34, 7.111], [-3.539, -0.681, 7.111], [-5.898, -2.724, 7.111]]}}], "run_times": ["starting structure from the learned potential PET-MAD (111 atoms): 38 s on 16 vCPUs (AMD EPYC).", "r²SCAN+rVV10 relaxation in our DFT code (111 atoms): 305 s on 60 vCPUs (AMD EPYC).", "r²SCAN+rVV10 single point in our DFT code (111 atoms): 159 s on 60 vCPUs (AMD EPYC).", "r²SCAN+rVV10 single points on the whole and its two parts in our DFT code (111 atoms): 120 s on 60 vCPUs (AMD EPYC)."]}